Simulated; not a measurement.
{"formula": "HfTiSi2O8", "space_group": "I-4m2", "property": "Bader charges", "method": {"name": "r²SCAN, with Bader's analysis of the density", "program": "our DFT code", "known_error": "In our tests on over 100 crystals, our DFT code's and VASP's mean charges of an element differed by 0.01 e in the median, and by about 0.3 e at most, in perchlorates, where our DFT code's match a calculation with all the electrons."}, "notes": ["A Bader charge is not an oxidation state: in a salt it's usually smaller, and in an alloy it also counts how the atoms share the space.", "Our own script averages the atoms' charges, and gives any maximum of the density on a bond between two like atoms of a non-metal or metalloid to those atoms.", "The values leave out spin–orbit coupling.", "The remaining notes are on the crystal's structure and ground state.", "The gap in r²SCAN is typically 20 to 30% too narrow, by our tests."], "structure": {"cell": {"a": 6.449, "c": 5.921}, "sites": [["Hf", "2a", 0, 0, 0], ["Ti", "2c", 0, 0.5, 0.25], ["Si", "2b", 0, 0, 0.5], ["Si", "2d", 0, 0.5, 0.75], ["O", "8i", 0.1911, 0, 0.6799], ["O", "8i", 0.3166, 0, 0.0649]], "relaxed_in": "r²SCAN", "starting_structure": "a calculated one from the Alexandria database"}, "values": {"mean_charges_e": {"Hf": 2.8, "Ti": 2.42, "Si": 3.32, "O": -1.48}, "mean_basin_volumes_Å3": {"Hf": 9.2, "Ti": 7.0, "Si": 2.8, "O": 12.7}}, "ground_state": {"method": "r²SCAN", "program": "our DFT code", "energy_above_hull_meV_per_atom": 79, "magnetic_order": "none"}, "run_times": {"this_property": ["Our DFT code, r²SCAN single point with Bader charges (12 atoms, 7×7×7 k-mesh): 21 s on 4 vCPUs (AMD EPYC)."]}}